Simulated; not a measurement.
{"formula": "BaMoO3", "space_group": "C222_1", "property": "band gap and magnetic moments under pressure", "method": {"name": "r²SCAN+U (U = 2.7 eV on Mo), from cells of slightly less and more volume with the shape and atoms relaxed, at 0 K", "program": "dft", "known_error": "In our tests of r²SCAN on nine mostly stiff crystals without moments, the gap's dE/d ln V was on average 1.0 eV from the measured one and its dE/dP 7 meV per GPa, though a soft crystal's error per GPa can be many times that, and those tests say nothing of a magnet's slopes."}, "notes": ["The remaining notes are on the crystal's structure and ground state.", "The gap in r²SCAN+U may be too narrow, but a U on Mo or W can also open a gap in a crystal that is really a metal.", "r²SCAN+U can choose the wrong magnetic order, or give one to a crystal that really has none.", "With a U, an order of the d orbitals can distort a crystal far more than it really does."], "caution": "Some of these results are doubtful; see the notes after them.", "structure": {"cell": {"a": 5.899, "b": 10.099, "c": 9.685}, "sites": [["Ba", "4a", 0.0025, 0, 0], ["Ba", "4b", 0, 0.6729, 0.25], ["Mo", "8c", 0.0001, 0.3361, 0.3862], ["O", "4a", 0.5036, 0, 0], ["O", "4b", 0, 0.182, 0.25], ["O", "8c", 0.2337, 0.4132, 0.2568], ["O", "8c", 0.247, 0.2509, 0.0056]], "relaxed_in": "r²SCAN+U (U = 2.7 eV on Mo)", "starting_structure": "a calculated one from the Open Quantum Materials Database"}, "values": {"gap_slope_with_pressure_meV_per_GPa": null, "gap_slope_with_log_volume_eV": null, "least_direct_gap_slope_with_log_volume_eV": null, "log_moment_slope_with_log_volume": 1.67, "hydrostatic_bulk_modulus_GPa": 96.0}, "ground_state": {"method": "r²SCAN+U", "program": "dft", "energy_above_hull_meV_per_atom": 73, "band_gap_eV": 1.2, "magnetic_order": "antiferromagnetic"}, "notes_on_the_results": {"notes": ["With 2% less and more volume (steps of 0.02 in ln V), and the shape and atoms relaxed, in the same magnetic order, the pressure changes by +1.93 and −1.91 GPa, which is a bulk modulus of 96.0 GPa. Each 1% of volume changes a by 0.26%, b by 0.20% and c by 0.53%.", "The r²SCAN+U gap changes by −51 meV when squeezed and by +25 meV when stretched. Those make no single slope. The squeezed side alone gives a dE/d ln V of 2.55 eV and the stretched side 1.27, and neither counts as a result.", "The least direct gap changes by −20 meV when squeezed and by +49 meV when stretched. Those make no single slope. The squeezed side alone gives a dE/d ln V of 0.98 eV and the stretched side 2.44, and neither counts as a result.", "The integral of the spin density's size, which is 0.36 μB per atom, changes by −3.96% when squeezed and by +2.73% when stretched, so d ln m/d ln V is 1.67.", "The remaining notes are on the crystal's structure and ground state.", "The crystal's relaxation began in space group P6_3/mmc with 20 atoms in the primitive cell, and didn't keep that symmetry.", "The crystal lies 73 meV per atom above another structure of this formula, one built by analogy with a form of SrMoO₃, in space group P4/mmm.", "Another structure of this formula, one from the Materials Project in space group P4/mmm, lies 54 meV per atom below the crystal.", "A U works against bonds between atoms of Mo or W, and favours moments in their place: in our tests with r²SCAN, it removed the pairs of MoO₂'s measured structure, and took the real La₂Mo₂O₇ from 9 to 67 meV per atom above the hull. This crystal has such bonds, so its energy above the hull is probably too high. Here such atoms have moments and lie near enough to bond, so those moments, the structure and any gap may be false."]}, "run_times": {"this_property": ["r²SCAN+U relaxation in a fixed cell, 7 runs (40 atoms, 72 k-points, spin-polarised): from 76 s (1 step) to 7.5 min (7 steps) on 16 vCPUs (AMD EPYC), summing to 30 min.", "r²SCAN+U single point with band energies, 3 runs (40 atoms, 72 k-points, bands at 89 k-points, spin-polarised): 2.5 to 3.2 min each on 16 vCPUs (AMD EPYC), summing to 8.8 min.", "Together these used 10 vCPU-hours."]}}